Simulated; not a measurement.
{"formula": "Mg4Pd5Pt4", "space_group": "I4/m", "property": "plasma frequency and Fermi velocity", "method": {"name": "r²SCAN", "program": "The DFT code and BoltzTraP2 26.3.1", "known_error": "In our tests on 28 metals, its plasma frequencies missed the measured ones by 13% in the median and were mostly too high, most of all in the magnets Fe and FeSn, at 1.7 and 2.6 times the measured."}, "notes": ["BoltzTraP2 interpolated the bands from 1076 irreducible k-points. The sums over the Fermi surface are at 300 K, without spin–orbit coupling. The plasma frequency is Drude's, unscreened. All electrons are taken to have one mean free path λ, which isn't calculated. Correlations that make electrons heavier are left out."], "values": {"plasma_frequency_eV": 3.42, "rms_fermi_velocity_1e5_m_per_s": 3.72, "resistivity_times_mean_free_path_1e-16_ohm_m2": 17.7, "lowest_plasma_frequency_eV": 3.29, "highest_plasma_frequency_eV": 3.66, "resistivity_times_mean_free_path_along_best_axis_1e-16_ohm_m2": 14.0, "resistivity_times_mean_free_path_along_worst_axis_1e-16_ohm_m2": 20.3}, "structure": {"cell": {"a": 9.976, "c": 4.002}, "sites": [["Mg", "8h", 0.1409, 0.2272, 0], ["Pd", "2a", 0, 0, 0], ["Pd", "8h", 0.3078, 0.4529, 0], ["Pt", "8h", 0.0856, 0.6124, 0]], "relaxed_in": "r²SCAN", "starting_structure": "a calculated one from the Alexandria database"}, "ground_state": {"method": "r²SCAN", "program": "dft", "energy_above_hull_meV_per_atom": 43, "magnetic_order": "none"}, "notes_on_the_results": {"notes": ["The plasma frequency is 3.29 eV in the ab plane and 3.66 along c, with a root mean square of 3.42. On their own k-mesh, these sums have 0.49 states per eV and atom at the Fermi level.", "The resistivity times λ is 20.3 × 10⁻¹⁶ Ω m² in the ab plane and 14.0 along c, with a harmonic mean of 17.7."]}, "run_times": {"this_property": ["r²SCAN single point with band energies, 8 runs (13 atoms, 320 k-points): from 9 s (bands at 56 k-points) to 25 s (bands at 320 k-points) on 16 vCPUs (AMD EPYC), summing to 2.5 min.", "BoltzTraP2, band interpolation and Boltzmann transport, 4 runs (13 atoms, 7 bands): from 6 s (56 irreducible k-points) to 11 s (1,076 irreducible k-points) on 4 vCPUs (AMD EPYC), summing to 31 s.", "Together these used 41 vCPU-minutes."]}}